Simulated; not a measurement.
{"material": "amorphous Si₆₃Al₂₇B₁₀ oxide", "nominal_atomic_percent": {"Al": 9.59, "B": 3.55, "O": 64.48, "Si": 22.38}, "how_its_cells_were_made": "The learned potential PET-MAD-S 1.6 cooled 6 melts of about 100 atoms (starting temperature 4400 to 4500 K) at 120 K/ps, with its pressure corrected to DFT's, to 45% of their starting temperature, and then to 300 K in a few ps. VASP, in r²SCAN+rVV10 without spin, then relaxed each glass's atoms and volume at 0 K. Springs kept the hot anions from pairing. So fast a quench leaves more disorder than a real glass has, and the composition may really crystallise or unmix.", "cells": 6, "density": {"method": "The volume that VASP's r²SCAN+rVV10 gave after the learned potential's quench.", "known_error": "It was 4% from the measured density (root mean square) in 45 oxide glasses and dense films.", "g_per_cm3": 2.34}, "thermal_conductivity": {"method": "Calculated by the harmonic theory of Allen and Feldman, in r²SCAN+rVV10 without spin, by our plane-wave PAW DFT code. That relaxed each cell's atoms again at its volume, to 0.003 eV/Å, and found its force constants by perturbation theory, at 500 eV and Γ. They were interpolated to 4×4×4 wavevectors, with the long-ranged forces of the Born charges. A mode's diffusivity sums its couplings to the others by the heat flux, and we gave that sum's delta function a Gaussian's standard deviation of 1.5 to 1.6 meV, which is four spacings of the lower half of the modes. The modes have Bose–Einstein statistics, and the structure is frozen at every temperature. Anharmonicity, the long free paths of sound waves, any electrons' heat and a film's interfaces are left out.", "known_error": "It usually reads low, and it failed its check on films. For about 55 bulk oxide glasses at room temperature, it gave a median 0.8 of the measured value, and 0.65 to 1.1 for eight in ten. About a quarter of those were measured as diffusivities, which we multiplied by our own heat capacities. For 19 oxide and nitride films the median was 0.8 too, but that range was 0.5 to 1.6, and it predicted the changes between one laboratory's films no better than assuming none. In–Zn and In–Ga–Zn oxides read 0.45 to 0.75, and no oxide of Hf or Zr could be checked. Other temperatures are nearly unchecked, and the cold values can be much lower still, as Si₃N₄'s was at 100 K.", "numerical_tests": "In tests on three to fourteen oxide cells each, other k-points, a higher cutoff or HSE06 moved the value at 300 K by under 2%. Twice the atoms moved Al₂O₃'s by 2%, and SiO₂'s by −1 ± 8%. VASP's force constants, with our own sum, agreed within 3% in two cells.", "cautions": ["Some of these results are doubtful; see the notes after them."], "at_300_k_w_per_m_k": 0.901, "its_standard_error_over_the_cells": 0.02, "by_cell_at_300_k_w_per_m_k": {"1": 0.82, "2": 0.983, "3": 0.871, "4": 0.959, "5": 0.887, "6": 0.884}, "thermal_diffusivity_at_300_k_mm2_per_s": 0.506, "by_temperature_w_per_m_k": {"100 K": 0.434, "150 K": 0.613, "200 K": 0.74, "250 K": 0.832, "300 K": 0.901, "400 K": 0.994, "500 K": 1.05, "600 K": 1.09}, "notes_on_the_results": {"cautions": ["In cell 4, some interpolated modes away from Γ are imaginary, and are left out."]}}, "minimum_thermal_conductivity": {"method": "Cahill and Pohl's formula, for comparison, with the speeds of sound from Voigt's averages of VASP's r²SCAN+rVV10 elastic constants. For those a learned potential proposed how the ions follow a strain.", "known_error": "For about 75 oxides and nitrides, the value at 300 K was a median 1.0 times the measured one, and 0.7 to 1.6 for eight in ten. Such cells' Young's moduli average about a fifth under the measured ones, so the speeds are probably a tenth low.", "longitudinal_and_transverse_speeds_km_per_s": [6.06, 3.56], "at_300_k_w_per_m_k": 1.1, "at_high_temperature_w_per_m_k": 1.3}, "thermodynamics": {"method": "Our harmonic sums over the same r²SCAN+rVV10 modes of our DFT code, at constant volume.", "known_error": "They weren't checked against measurements. They leave out anharmonicity, expansion, the glass transition and the configurational entropy.", "heat_capacity_j_per_g_k": {"100 K": 0.266, "150 K": 0.423, "200 K": 0.556, "250 K": 0.668, "300 K": 0.761, "400 K": 0.903, "500 K": 0.999, "600 K": 1.07}, "vibrational_entropy_at_300_k_j_per_k_and_mole_of_atoms": 14.0, "zero_point_energy_mev_per_atom": 104.0}, "vibrations": {"method": "Our sums over the same harmonic r²SCAN+rVV10 modes and Allen–Feldman diffusivities of our DFT code, with the cells pooled. A participation ratio is 1 where all atoms share a mode's energy equally.", "known_error": "They weren't checked against measurements. In four cells of various glasses, VASP's wavenumbers agreed within about 5 cm⁻¹ (root mean square). So small a cell describes the lowest band poorly, and overstates a localised mode's participation ratio.", "columns": ["per cent of the modes", "their mean diffusivity in mm²/s", "per cent of the conductivity at 300 K", "their mean participation ratio at Γ", "per cent of the infrared intensity at Γ, by the Born charges of every cell"], "by_wavenumber_per_cm": {"0 to 100": [5.4, 0.944, 16.7, 0.47, 0.1], "100 to 200": [11.5, 0.715, 26.2, 0.48, 0.5], "200 to 300": [12.6, 0.58, 21.5, 0.46, 1.8], "300 to 400": [13.2, 0.44, 15.4, 0.46, 5.2], "400 to 500": [10.5, 0.348, 8.5, 0.45, 8.5], "500 to 600": [6.8, 0.311, 4.1, 0.36, 4.9], "600 to 700": [6.6, 0.306, 3.2, 0.3, 5.3], "700 to 800": [7.2, 0.254, 2.3, 0.29, 7.0], "800 to 900": [5.6, 0.143, 0.8, 0.19, 8.2], "900 to 1000": [3.4, 0.076, 0.2, 0.09, 8.0], "1000 to 1100": [6.7, 0.151, 0.5, 0.14, 23.0], "1100 to 1200": [6.4, 0.253, 0.7, 0.18, 16.3], "1200 to 1300": [2.4, 0.15, 0.1, 0.08, 4.1], "1300 to 1400": [0.7, 0.085, 0.0, 0.04, 2.9], "1400 to 1500": [0.7, 0.123, 0.0, 0.03, 3.5], "1500 to 1600": [0.2, 0.055, 0.0, 0.02, 0.8]}}, "dielectric_response": {"method": "Perturbation theory in r²SCAN+rVV10 by our DFT code, on a shifted 2×2×2 mesh, with the ions' part from the harmonic modes at Γ. One soft mode can dominate that part in a cell, so these are medians over every cell.", "known_error": "These weren't themselves checked against measurements. In 356 oxide cells both constants were a median 2% above those of a method in VASP, whose static constant erred by about 25% against measured oxides. That one was 1.6 to 1.8 times too high for five of nine films with much La or Zr, and only 0.4 to 0.6 of the four highest measured constants, those of Nb₂O₅, SrTa₂O₆, LaLuO₃ and a bismuth borate.", "electronic_dielectric_constant": 2.26, "static_dielectric_constant": 4.59, "mean_born_charges_e": {"Al": 2.68, "B": 2.18, "O": -1.63, "Si": 3.2}}, "run_times": ["r²SCAN+rVV10 relaxation, perturbation theory with a field and Allen–Feldman sums in our DFT code, 6 runs (96 to 104 atoms): 317 to 442 s each on 16 vCPUs (AMD EPYC)."]}